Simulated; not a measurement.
{"formula": "LiAlVF6", "space_group": "P-31c", "property": "relaxed structure and formation energy", "method": {"name": "r²SCAN+U (U = 1 eV on V)", "program": "dft", "known_error": "On oxides and halides with a U in our tests, it missed measured formation enthalpies by 0.03 eV per atom and volumes by 1% on average. Its competing phases and elements may have used any of our builds. Put on one zero, their energies agreed within 0.13 meV per atom in nine of ten, but about one magnetic run in fifty ended in another state."}, "notes": ["A learned potential took the relaxation's first steps, and DFT finished it. No distortion of lower symmetry was looked for, except any that an order of spins or orbitals brings, so the crystal may be unstable against one.", "The hull is built from a list of measured and predicted phases of these elements, in the same method. Most of those were relaxed by a learned potential and then loosely by DFT, which in a few left the potential's cell as it was.", "The energies of the metals with a U, and of O₂, F₂ and Cl₂, each have a shift that is fitted to measured formation enthalpies.", "In our tests on fluorides of Cr and Co, the method favoured the metal's higher valence by about 0.2 eV per metal atom, which bears on the energy above the hull.", "The formation energy is relative to bcc Li, fcc Al, V's fitted energy and F₂'s fitted energy.", "In our tests on five chlorides and bromides, the gap in r²SCAN with a U was up to 1.5 eV too narrow. We have tested no fluoride, whose gap may be several eV too narrow.", "r²SCAN+U can choose the wrong magnetic order, or give one to a crystal that really has none."], "caution": "Some of these results are doubtful; see the notes after them.", "values": {"formation_energy_eV_per_atom": -3.395, "energy_above_hull_meV_per_atom": 61, "band_gap_eV": 3.79, "gap_is_direct": false, "least_direct_gap_eV": 3.82, "density_g_per_cm3": 3.4, "volume_Å3_per_atom": 10.81, "magnetic_order": "antiferromagnetic", "kind_of_order_is_decided_in_this_method": false, "net_moment_μB_per_formula_unit": 0.0, "dimensions_of_bonding": 3, "is_polar": false, "nearest_neighbours_Å": {"Al–F": 1.81, "V–F": 2.08, "Li–F": 2.12}, "neighbours": {"Li": "6 F at 2.12 Å [LiF₆ octahedron, angles 87 to 93°]", "Al": "6 F at 1.81 Å [AlF₆ octahedron]", "V": "6 F at 2.08 Å [VF₆ octahedron, angles 75 to 99°]", "F": "1 Al at 1.81 Å, 1 V at 2.08 Å and 1 Li at 2.12 Å"}, "shortest_distances_of_other_pairs_Å": {"Al–V": 2.94, "Li–Al": 3.65, "Li–V": 3.65}, "lowest_mixture_of_other_formulas": [{"formula": "Li3AlF6", "space_group": "C2/c", "share_of_atoms": 0.37, "formation_energy_eV_per_atom": -3.488, "structure_is_from": "the Materials Project"}, {"formula": "VF2", "space_group": "P4_2/mnm", "share_of_atoms": 0.333, "formation_energy_eV_per_atom": -2.998, "structure_is_from": "the Materials Project"}, {"formula": "AlF3", "space_group": "R-3c", "share_of_atoms": 0.296, "formation_energy_eV_per_atom": -3.886, "structure_is_from": "the Materials Project"}], "energy_above_that_mixture_meV_per_atom": 48}, "structure": {"cell": {"a": 5.098, "c": 8.643}, "sites": [["Li", "2b", 0, 0, 0], ["Al", "2c", "1/3", "2/3", 0.25], ["V", "2d", "2/3", "1/3", 0.25], ["F", "12i", 0.0398, 0.3679, 0.1335]], "relaxed_in": "r²SCAN+U (U = 1 eV on V)", "before_relaxation": {"source": "a calculated one from the Alexandria database", "space_group": "P-31c", "cell": {"a": 5.191, "c": 8.851}, "sites": [["Li", "2b", 0, 0, 0], ["Al", "2c", "1/3", "2/3", 0.25], ["V", "2d", "2/3", "1/3", 0.25], ["F", "12i", 0.0412, 0.3699, 0.1347]]}}, "notes_on_the_results": {"notes": ["The lowest orders that were compared lie within 1 meV per magnetic atom of each other, so in this method the crystal would order only below about 10 K, if at all, unless other pairs of spins couple more strongly.", "Through its 6 F, Li shares corners with 6 Al and 6 V. Through its 6 F, Al shares edges with 3 V, and corners with 6 Li. Through its 6 F, V shares edges with 3 Al, and corners with 6 Li.", "The crystal lies 61 meV per atom above another structure of this formula, one built by analogy with a form of LiMnAlF₆, in space group P-31c too but with its atoms arranged differently. That structure has a formation energy of −3.456 eV per atom and 10.3 Å³ per atom, and is listed with 18 atoms in its primitive cell. On its own mesh of k-points, that structure's gap is 4.0 eV in r²SCAN+U (a full calculation may find another magnetic order, and a gap that differs by about 1 eV).", "The magnetic order is undecided, since the lowest states are too close to rank with confidence.", "The gap depends on the order: in r²SCAN+U and on the same k-points, another state, with a net moment of 3.0 μB per formula unit, has a gap that is 0.15 eV narrower.", "Occupations of the d shells' natural orbitals, out of 1 for each spin, with U = 1 eV on V: V, majority 1.00 × 2, 0.99, 0.11 × 2 and minority 0.10 × 2, 0.03 × 3.", "The band gap is indirect, from a point near k = (0.31, 0.31, 0.1) to Γ. The least direct gap lies at Γ. Here k is in the reciprocal axes of the conventional cell."]}, "run_times": {"relaxation_and_ground_state": ["The learned potential PET-OMat, first guess at the structure, which DFT may not use (18 atoms): 7 s on 4 vCPUs (Intel Xeon).", "r²SCAN+U single point, 5 runs (18 atoms): from 9 s (48 k-points, spin-polarised) to 17 s (48 k-points, spin-polarised, light settings) on 4 vCPUs (Intel Xeon), summing to 65 s.", "r²SCAN+U single point, 6 runs (spin-polarised): from 6 s (36 atoms, 24 k-points, light settings) to 21 s (18 atoms, 320 k-points) on 16 vCPUs, summing to 67 s.", "r²SCAN+U relaxation (18 atoms, 48 k-points, spin-polarised, 6 steps): 5 s on 16 vCPUs (AMD EPYC).", "r²SCAN+U single point with band energies, 2 runs (18 atoms, 320 k-points, spin-polarised): 20 s (bands at 22 k-points) and 29 s (bands at 51 k-points) on 16 vCPUs (Intel Xeon).", "Together these used 37 vCPU-minutes."]}}